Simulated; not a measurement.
{"formula": "PbMgF6", "space_group": "R-3", "property": "Bader charges", "method": {"name": "r²SCAN, with Bader's analysis of the density", "program": "our DFT code", "known_error": "In our tests on over 100 crystals, our DFT code's and VASP's mean charges of an element differed by 0.01 e in the median, and by about 0.3 e at most, in perchlorates, where our DFT code's match a calculation with all the electrons."}, "notes": ["A Bader charge is not an oxidation state: in a salt it's usually smaller, and in an alloy it also counts how the atoms share the space.", "Our own script averages the atoms' charges, and gives any maximum of the density on a bond between two like atoms of a non-metal or metalloid to those atoms.", "The values leave out spin–orbit coupling.", "The remaining notes are on the crystal's structure and ground state.", "The gap of a halide in r²SCAN is typically 25 to 35% too narrow, by our tests."], "caution": "The crystal's structure or ground state is in some doubt; see the notes after the results.", "values": {"mean_charges_e": {"Pb": 2.57, "Mg": 1.8, "F": -0.73}, "mean_basin_volumes_Å3": {"Pb": 12.8, "Mg": 4.5, "F": 15.4}}, "structure": {"cell": {"a": 5.185, "c": 14.162}, "sites": [["Pb", "3a", 0, 0, 0], ["Mg", "3b", 0, 0, 0.5], ["F", "18f", 0.0093, 0.3714, 0.2482]], "relaxed_in": "r²SCAN", "starting_structure": "a measured one from the Crystallography Open Database"}, "ground_state": {"method": "r²SCAN", "program": "our DFT code", "energy_above_hull_meV_per_atom": 0, "magnetic_order": "none"}, "notes_on_the_results": {"notes": ["The remaining notes are on the crystal's structure and ground state.", "Learned potentials relaxed some other structures of this formula and put them higher, and DFT didn't calculate them, so one may still be lower."]}, "run_times": {"this_property": ["Our DFT code, r²SCAN single point with Bader charges (8 atoms, 7×7×7 k-mesh): 8 s on 4 vCPUs (AMD EPYC)."]}}